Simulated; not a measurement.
{"formula": "Sr2NiRhO6", "space_group": "I4/m", "property": "orbital make-up of the electronic states", "method": {"name": "r²SCAN+U (U = 2.4 eV on Ni), with Löwdin's projections of the states", "program": "our DFT code", "known_error": "In our tests on eleven compounds of Cr to Ni, VASP's U, which acts on other orbitals than our DFT code's, gave the d states 1 to 9 points more of the valence edge, in one made the lowest empty state another band's, and moved the d states' centre up by up to 0.4 eV and the anion's p down by up to 0.6 in the five where those were compared, while another choice of orbitals often changes a share by 10 to 60% of itself."}, "notes": ["Our DFT code projects the states on free atoms' orbitals, made orthogonal by Löwdin's method, and our own script averages over energy, so counts and shares are approximate.", "A shell's centre is the mean energy of the middle 80% of its filled states, over all its element's atoms, and its marks are the means around their 10% and 90% points. Its count includes its share of the bonds, so a formally empty shell has one too.", "What a shell has below the lowest energy that is counted, as in the 2s bands of N, O and F, is left out, so its count can be short.", "Energies are from the valence-band top, and states are counted down to −12 eV. A shell may have gaps between its marks, so its centre is a mean and needn't be a level. Weight in a distant band can pull a mark far out, and the centre too.", "The U lowers the filled states of the shell that it acts on and raises the empty ones, so these figures depend on its size.", "The shares of the highest filled and the lowest empty state are means over any states that are degenerate with them. Those within 0.3 eV can differ, since a flatter band nearby can outweigh that state.", "The rest of the states lies in shells that aren't named, such as most elements' outer s, or in no orbital, as between the atoms. Most metals' empty p shells aren't projected on, so their neighbours' counts and shares take in part of that weight.", "The empty d shell of Sr is projected on for the shares, and not for the counts.", "The d shell of Sr is wide enough to take in part of the neighbours' states, so its weight in the filled states can be too high.", "The remaining notes are on the crystal's structure and ground state.", "r²SCAN+U can choose the wrong magnetic order, or give one to a crystal that really has none."], "caution": "The crystal's structure or ground state is in some doubt; see the notes after the results.", "values": {"filled_shells": {"Ni 3d": {"electrons_per_atom": 8.1, "centre_eV": -2.9, "lower_mark_eV": -5.3, "upper_mark_eV": -0.7}, "Rh 4d": {"electrons_per_atom": 6.5, "centre_eV": -4.83, "lower_mark_eV": -6.4, "upper_mark_eV": -0.8}, "O 2p": {"electrons_per_atom": 5.0, "centre_eV": -2.3, "lower_mark_eV": -5.5, "upper_mark_eV": -0.4}}, "shares_within_0.3_eV_of_the_valence_band_top_percent": {"O 2p": 78, "Ni 3d": 12, "Rh 4d": 7, "Sr 4d": 2, "the rest": 2}, "shares_within_0.3_eV_of_the_conduction_band_bottom_percent": {"O 2p": 48, "Rh 4d": 42, "Sr 4d": 4, "Ni 3d": 3, "the rest": 3}, "shares_of_the_highest_filled_state_percent": {"O 2p": 73, "Ni 3d": 20, "Rh 4d": 3, "Sr 4d": 1, "the rest": 2}, "shares_of_the_lowest_empty_state_percent": {"Rh 4d": 45, "O 2p": 42, "Sr 4d": 6, "Ni 3d": 4, "the rest": 3}}, "structure": {"cell": {"a": 5.5, "c": 7.932}, "sites": [["Sr", "4d", 0, 0.5, 0.25], ["Ni", "2a", 0, 0, 0], ["Rh", "2b", 0, 0, 0.5], ["O", "4e", 0, 0, 0.257], ["O", "8h", 0.2156, 0.2962, 0]], "relaxed_in": "r²SCAN+U (U = 2.4 eV on Ni)", "starting_structure": "a calculated one from the Alexandria database"}, "ground_state": {"method": "r²SCAN+U", "program": "our DFT code", "energy_above_hull_meV_per_atom": 0, "magnetic_order": "antiferromagnetic"}, "notes_on_the_results": {"notes": ["The remaining notes are on the crystal's structure and ground state.", "In its magnetic order, a distortion shifts atoms by up to 0.04 Å, which is averaged out in the structure that is given.", "The crystal has moments on Rh, which has no U, and in our tests on such compounds the gap in r²SCAN+U was typically a third of HSE06's.", "The ground state leaves out spin–orbit coupling, which is strong on Rh, and can change or remove the moments, and with them the order and any gap."]}, "run_times": {"this_property": ["Our DFT code, r²SCAN+U single point with density of states, 2 runs (40 atoms, 72 k-points, 350-point k-mesh for the density of states, spin-polarised): 7.7 to 7.8 min each on 16 vCPUs (AMD EPYC).", "Of these, the runs added for the analysis of the shells (methods run: r²SCAN+U) used 2.1 vCPU-hours.", "Of these, the runs added for the analysis of the band edges (methods run: r²SCAN+U) used 2.1 vCPU-hours.", "A calculation may also rest on runs that weren't added for it."]}}